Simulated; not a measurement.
{"formula": "KAgPaSe3", "space_group": "Cmcm", "property": "relaxed structure and formation energy", "method": {"name": "r²SCAN+rVV10", "program": "dft", "known_error": "On compounds of Pa to Cm in our tests, with or without rVV10, it missed over 50 measured formation enthalpies by 0.07 to 0.08 eV per atom and 147 volumes by 2.2% on average. Its competing phases and elements may have used any of our builds. Put on one zero, their energies agreed within 0.13 meV per atom in nine of ten, but about one magnetic run in fifty ended in another state."}, "notes": ["A learned potential took the relaxation's first steps, and DFT finished it. No distortion of lower symmetry was looked for, except any that an order of spins or orbitals brings, so the crystal may be unstable against one.", "The values with spin–orbit coupling rest on a further run, with no atom moved and the spins started along c. All the others leave it out. With Pa to Cm we haven't tested the coupling's effect on the formation energy against measurement, and it can differ much between functionals and between programs.", "The hull is built from a list of measured and predicted phases of these elements, in the same method. Most of those were relaxed by a learned potential and then loosely by DFT, which in a few left the potential's cell as it was.", "In our tests the cohesive energies of 22 transition metals missed by 0.4 eV per atom on average, and a compound carries its elements' errors in proportion.", "In our tests the cohesive energies of Th to Cm missed by up to 1 eV per atom.", "A label such as Se1 counts that element's sites, in the structure's order.", "The formation energy is relative to bcc K, fcc Ag, tetragonal Pa and trigonal Se.", "Our list of phases has no other structure of this formula, so none was compared.", "Few compounds of Pa have been made, so a missing competing phase is likelier than usual.", "A partly filled 5f shell has several states in r²SCAN, and a calculation can end in one that is up to 0.1 eV per atom above the lowest, with another gap and another ranking of the magnetic orders.", "The moments on protactinium are the spins alone, without the orbital moment, which opposes the spin and is usually as large or larger. The real moments on protactinium, and their order, may be quite different, or they may vanish.", "Protactinium has no stable isotope, so this crystal is radioactive.", "Its gap is called direct or indirect in the zone of the magnetic cell, which is twice as large as the crystal's primitive cell and folds its bands. r²SCAN puts the filled 5f levels of protactinium too high and the empty ones too low, so the real gap may be much wider than r²SCAN's.", "With spin–orbit coupling a gap in r²SCAN+rVV10 is usually too narrow, so it needn't be nearer the real one than the gap without.", "r²SCAN+rVV10 can choose the wrong magnetic order, or give one to a crystal that really has none."], "caution": "Some of these results are doubtful; see the notes after them.", "structure": {"cell": {"a": 4.253, "b": 14.269, "c": 10.902}, "sites": [["K", "4c", 0, 0.2525, 0.25], ["Ag", "4c", 0, 0.5398, 0.25], ["Pa", "4a", 0, 0, 0], ["Se", "4c", 0, 0.9284, 0.25], ["Se", "8f", 0, 0.3669, 0.5455]], "relaxed_in": "r²SCAN+rVV10", "before_relaxation": {"source": "a calculated one from the Open Quantum Materials Database", "space_group": "Cmcm", "cell": {"a": 4.248, "b": 14.834, "c": 10.931}, "sites": [["K", "4c", 0, 0.2557, 0.25], ["Ag", "4c", 0, 0.5453, 0.25], ["Pa", "4a", 0, 0, 0], ["Se", "4c", 0, 0.9339, 0.25], ["Se", "8f", 0, 0.3706, 0.5397]]}}, "values": {"formation_energy_eV_per_atom": -1.319, "energy_above_hull_meV_per_atom": 0, "cohesive_energy_eV_per_atom": 4.5, "band_gap_eV": 0.83, "gap_is_direct": true, "least_direct_gap_eV": 0.83, "density_g_per_cm3": 6.17, "volume_Å3_per_atom": 27.57, "magnetic_order": "antiferromagnetic", "kind_of_order_is_decided_in_this_method": true, "net_moment_μB_per_formula_unit": 0.0, "formation_energy_with_spin_orbit_eV_per_atom": -1.315, "band_gap_with_spin_orbit_eV": 0.68, "dimensions_of_bonding": 3, "is_polar": false, "nearest_neighbours_Å": {"Ag–Se": 2.6, "Pa–Se": 2.89, "K–Se": 3.29}, "neighbours": {"K": "8 Se (2 at 3.29, 4 at 3.52 and 2 at 3.61 Å)", "Ag": "4 Se (2 at 2.60 and 2 at 2.65 Å) and 4 Pa at 3.50 Å [AgSe₄ tetrahedron, angles 106 to 118°]", "Pa": "6 Se (4 at 2.89 and 2 at 2.91 Å) and 4 Ag at 3.50 Å [PaSe₆ octahedron, angles 85 to 95°]", "Se1": "2 Ag at 2.65 Å, 2 Pa at 2.91 Å and 2 K at 3.29 Å", "Se2": "1 Ag at 2.60 Å, 2 Pa at 2.89 Å and 3 K (2 at 3.52 and 1 at 3.61 Å)"}, "shortest_distances_of_other_pairs_Å": {"K–Ag": 3.71}, "lowest_mixture_of_other_formulas": [{"formula": "KPa2Se5", "space_group": "I4/mcm", "share_of_atoms": 0.533, "formation_energy_eV_per_atom": -1.639, "structure_is_from": "Alexandria"}, {"formula": "K3PaSe4", "space_group": "P2/c", "share_of_atoms": 0.267, "formation_energy_eV_per_atom": -1.612, "structure_is_by_analogy": true}, {"formula": "Ag2Se", "space_group": "P2_12_12_1", "share_of_atoms": 0.1, "formation_energy_eV_per_atom": -0.125, "structure_is_from": "the Materials Project"}, {"formula": "Ag", "share_of_atoms": 0.1}], "energy_above_that_mixture_meV_per_atom": -2}, "notes_on_the_results": {"notes": ["Through its 4 Se, Ag shares edges with 4 Pa, and corners with 2 Ag (Ag–Se–Ag 106°). Through its 6 Se, Pa shares edges with 4 Ag and 2 Pa, and corners with 2 Pa (Pa–Se–Pa 139°). That count leaves out K.", "Its band edges weren't searched for again with spin–orbit coupling, so its gap with that may be too wide."]}, "run_times": {"relaxation_and_ground_state": ["The learned potential PET-MAD, first guess at the structure, which DFT may not use (12 atoms): 16 s on 4 vCPUs (AMD EPYC).", "r²SCAN+rVV10 single point, 2 runs (12 atoms): 18 s (144 k-points, light settings) and 32 s (48 k-points, spin-polarised) on 4 vCPUs (Intel Xeon).", "r²SCAN+rVV10 single point, 13 runs (spin-polarised): from 14 s (12 atoms, 144 k-points, light settings) to 2.7 min (24 atoms, 90 k-points, light settings) on 16 vCPUs, summing to 11 min.", "r²SCAN+rVV10 relaxation, 2 runs (spin-polarised): 27 s (12 atoms, 120 k-points, 6 steps) and 45 s (24 atoms, 36 k-points, 5 steps) on 16 vCPUs.", "r²SCAN+rVV10 single point with band energies, 4 runs (24 atoms, spin-polarised): from 45 s (20 k-points, bands at 16 k-points) to 2.0 min (60 k-points, bands at 86 k-points) on 16 vCPUs, summing to 5.2 min.", "r²SCAN+rVV10+SOC single point with band energies (24 atoms, 20 k-points, bands at 16 k-points): 2.5 min on 16 vCPUs (Intel Xeon).", "Together these used 5.4 vCPU-hours."]}}